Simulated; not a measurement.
{"formula": "Co2Ta2O7", "space_group": "C2/m", "property": "effective masses", "method": {"name": "r²SCAN+U without spin–orbit coupling or phonons, as the bare bands' conductivity masses, averaged over each edge's carriers at 300 K", "program": "The DFT code and BoltzTraP2 26.3.1"}, "notes": ["A carrier's mass is the harmonic mean over directions.", "The distance to the next band is the least at one k-point, among the states within 0.1 eV of the edge.", "The moments are held in their order, which a real crystal may have lost at 300 K. Another order, even of nearly the same energy, can halve or double a heavy mass.", "Values are capped at 50 mₑ. A heavier mass is only rough, and the interpolation's noise can make it far too light.", "These masses can depend strongly on the U, and with the same U two codes differed by a quarter in one of our tests. Real carriers in such a crystal may hop as small polarons, which are left out.", "The remaining notes are on the crystal's structure and ground state.", "In our tests on oxides, the gap in r²SCAN with a U missed measured ones by 0.5 eV on average, and was about as often too wide as too narrow.", "r²SCAN+U can choose the wrong magnetic order, or give one to a crystal that really has none."], "caution": "Some of these results are doubtful; see the notes after them.", "structure": {"cell": {"a": 6.596, "b": 8.561, "c": 5.31, "beta": 100.41}, "sites": [["Co", "4g", 0, 0.3097, 0], ["Ta", "4i", 0.2579, 0, 0.3972], ["O", "2c", 0, 0, 0.5], ["O", "4i", 0.4403, 0, 0.7265], ["O", "8j", 0.2265, 0.1825, 0.2106]], "relaxed_in": "r²SCAN+U (U = 2.3 eV on Co)", "starting_structure": "a guess, made by putting other elements into a known structure and scaling its cell"}, "values": {"electron_mass_mₑ": 2.7, "electron_masses_by_direction_mₑ": {"at 17° from [10−1]": 1.7, "at 4° from [101]": 1.9, "along b": "over 50"}, "electron_density_of_states_mass_mₑ": 3.8, "effective_density_of_conduction_states_at_300_K_per_cm3": 1.8e+20, "distance_to_the_next_conduction_band_of_its_spin_eV": 0.03, "hole_mass_mₑ": 6.4, "hole_masses_by_direction_mₑ": {"along b": 3.3, "at 2° from c": 9.2, "at 2° from the normal to the bc plane": 17}, "hole_density_of_states_mass_mₑ": 7.1, "effective_density_of_valence_states_at_300_K_per_cm3": 4.8e+20, "distance_to_the_next_valence_band_of_its_spin_eV": 0.06}, "ground_state": {"method": "r²SCAN+U", "program": "dft", "energy_above_hull_meV_per_atom": 107, "magnetic_order": "antiferromagnetic"}, "notes_on_the_results": {"notes": ["Electrons: 1.72 mₑ at 17° from [10−1], 1.94 at 4° from [101] and 71 along b, with a harmonic mean of 2.70. Their density-of-states mass, with all bands and valleys, is 3.79 mₑ. At the edge's own wavevector, the next band of its spin lies 0.16 eV higher. Among the states within 0.1 eV of the edge, that vertical distance falls to about 0.03 eV.", "The magnetic cell is twice as large as the crystal's primitive cell. That folds the bands, so the next band can be the same one, brought from another wavevector."], "on_the_method": {"known_error": "We have no test on magnets or on bands as narrow as its holes', whose masses depend strongly on the functional and the U, and whose real carriers often hop as small polarons."}}, "run_times": {"this_property": ["r²SCAN+U single point with band energies, 6 runs (22 atoms, 144 k-points, spin-polarised): from 15 s (bands at 1 k-point) to 65 s (bands at 287 k-points) on 16 vCPUs (AMD EPYC), summing to 4.4 min.", "BoltzTraP2, band interpolation and Boltzmann transport (22 atoms, 18 bands, 452 irreducible k-points): 8 s on 4 vCPUs (AMD EPYC).", "Together these used 71 vCPU-minutes."]}}